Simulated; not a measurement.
{"series": "As on P's site in different crystals", "what_changes": "the host, in order of its band gap", "about": "These values are gathered from the members' own records, and the series may have further members that aren't given here. A pair of members is compared in the methods that have both. The methods disagree on it if two put it in opposite orders, each by more than any stated margin, and it's otherwise too close to tell if one is within that margin. Signs are counted likewise. A percentage is null where the mean size is within the margin. Agreement between methods doesn't show that they're right.", "quantities": [{"quantity": "formation energy from the elements at 0 K, with the Fermi level in mid-gap, in eV", "methods_and_checks": ["The guest comes from its element at 0 K, and any atom that it replaces returns to its own, so no compound limits their chemical potentials. The Fermi level is in the middle of HSE06's gap, and each method has its own lowest charge there. The elements have r²SCAN's structures and magnetic orders in each method, but for weak moments and moves worth under 0.05 eV, and any change that r²SCAN found in a larger supercell is added in each. Unless it's noted otherwise, the r²SCAN and rev-vdW-DF2 values are VASP's, shifted by our DFT code's difference from it on single points in r²SCAN. The HSE06 value comes from the same code and supercells as its levels, with no dispersion forces. The rev-vdW-DF2 value comes from single points in VASP on r²SCAN's structures and spins, at each charge within 0.5 eV of the lowest in r²SCAN. HSE06's and rev-vdW-DF2's formation energies haven't been checked against measurements."], "members": [{"member": "InP (F-43m)", "r²SCAN+rVV10": 0.02, "HSE06": 0.03, "rev-vdW-DF2": 0.08}, {"member": "BP (F-43m)", "r²SCAN": 0.87, "HSE06": 0.84, "rev-vdW-DF2": 0.91}, {"member": "GaP (F-43m)", "r²SCAN": 0.21, "HSE06": 0.21, "rev-vdW-DF2": 0.24}, {"member": "Ga3AlP4 (P-43m)", "r²SCAN": 0.22, "HSE06": 0.23, "rev-vdW-DF2": 0.26}, {"member": "InAlP2 (P-4m2)", "r²SCAN": 0.15, "HSE06": 0.14, "rev-vdW-DF2": 0.18}, {"member": "AlP (F-43m)", "r²SCAN": 0.29, "HSE06": 0.29, "rev-vdW-DF2": 0.34}, {"member": "GaAl3P4 (P-43m)", "r²SCAN": 0.26, "HSE06": 0.26, "rev-vdW-DF2": 0.3}], "agreement": {"margin": 0.1, "all methods": {"on_each_member's_sign": {"agree": 6, "disagree": 0, "too_close_to_tell": 1}, "on_each_pair's_order": {"agree": 12, "disagree": 0, "too_close_to_tell": 9}}, "rev-vdW-DF2 against HSE06": {"on_each_member's_sign": {"agree": 6, "disagree": 0, "too_close_to_tell": 1}, "on_each_pair's_order": {"agree": 12, "disagree": 0, "too_close_to_tell": 9}, "mean_difference": 0.0443, "mean_absolute_difference_as_percent_of_the_mean_size": 15.5, "mean_absolute_difference_in_changes_between_members_as_percent_of_their_mean_size": 6.1}, "r²SCAN against HSE06": {"on_each_member's_sign": {"agree": 6, "disagree": 0}, "on_each_pair's_order": {"agree": 7, "disagree": 0, "too_close_to_tell": 8}, "mean_difference": 0.005, "mean_absolute_difference_as_percent_of_the_mean_size": 2.5, "mean_absolute_difference_in_changes_between_members_as_percent_of_their_mean_size": 6.1}}}]}